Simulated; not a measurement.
{"formula": "Cs2LiPuCl6", "space_group": "Fm-3m", "property": "band gap", "method": {"name": "HSE06, without phonons or spin–orbit coupling", "program": "dft", "known_error": "We have no test on such magnets, and in our tests on four magnetic dioxides of actinides HSE06 missed the measured gap by 0.3 eV on average."}, "notes": ["The least direct gap is taken within one spin.", "Spin–orbit coupling, which is left out, splits a partly filled f shell, and may change this gap markedly.", "The remaining notes are on the crystal's structure and ground state.", "A partly filled 5f shell has several states in r²SCAN, and a calculation can end in one that is up to 0.1 eV per atom above the lowest, with another gap and another ranking of the magnetic orders.", "r²SCAN puts the filled 5f levels of plutonium too high and the empty ones too low, so the real gap may be much wider than r²SCAN's, as it was by 1.5 to 2 eV in our tests of three dioxides.", "r²SCAN+rVV10 can choose the wrong magnetic order, or give one to a crystal that really has none."], "caution": "The crystal's structure or ground state is in some doubt; see the notes after the results.", "values": {"band_gap_eV": 3.61, "gap_type": "indirect", "valence_top_at": "Γ", "conduction_bottom_at": "X", "least_direct_gap_eV": 3.73, "least_direct_gap_at": "X", "band_gap_with_spin_orbit_eV": null}, "structure": {"cell": {"a": 10.51}, "sites": [["Cs", "8c", 0.25, 0.25, 0.25], ["Li", "4a", 0, 0, 0], ["Pu", "4b", 0.5, 0.5, 0.5], ["Cl", "24e", 0.2432, 0, 0]], "relaxed_in": "r²SCAN+rVV10", "starting_structure": "a calculated one from the Alexandria database"}, "ground_state": {"method": "r²SCAN+rVV10", "program": "dft", "energy_above_hull_meV_per_atom": 0, "band_gap_eV": 1.12, "band_gap_with_spin_orbit_eV": 0.84, "magnetic_order": "ferromagnetic", "kind_of_order_is_decided_in_this_method": false}, "notes_on_the_results": {"notes": ["Both edges belong to the majority spin.", "HSE06 with spin–orbit coupling isn't set up here for magnets. The change that the coupling makes in r²SCAN+rVV10 would leave a gap of 3.34 eV, but what it does to this partly filled shell there needn't hold in HSE06.", "The remaining notes are on the crystal's structure and ground state.", "The ground state's moments on plutonium are the spins alone, without the orbital moments that spin–orbit coupling brings. The real moments on plutonium, and their order, may be quite different, or they may vanish.", "The spins lie 7.4 Å or more apart and hardly couple, so they would be paramagnetic at all but the lowest temperatures.", "Its orbitals stay ordered only under a strain of 1.5%, more than they cause, so that was kept, and its energy is a little above its minimum.", "A distortion to a lower symmetry strains the crystal by up to 1.5%, which is averaged out in the structure that is given."]}, "run_times": {"this_property": ["HSE06 single point with band energies, 2 runs (10 atoms, 3×3×3 k-mesh, bands at 4 k-points, spin-polarised): 1.8 to 2.9 min each on 16 vCPUs (Intel Xeon).", "PBEsol+U single point, 2 runs (10 atoms, 2×2×2 k-mesh, spin-polarised): 7 to 10 s each on 4 vCPUs (Intel Xeon).", "PBEsol+U search for the lowest filling of the orbitals (10 atoms, 2×2×2 k-mesh, spin-polarised, light settings): 17 s on 4 vCPUs (Intel Xeon).", "Together these used 76 vCPU-minutes."]}}